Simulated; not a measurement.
{"formula": "BaAg2In5", "space_group": "Immm", "property": "electric field gradients and quadrupole couplings", "method": {"name": "r²SCAN", "program": "dft", "known_error": "In our tests on 74 crystals, 83 quadrupole couplings of various elements lay typically 10% from the measured ones, and within 25% four times in five, though small ones can be far off."}, "notes": ["The gradients are for atoms at rest. Vzz is the tensor's principal value of largest size. A coupling is the size of eQVzz/h, for the isotope's tabulated quadrupole moment Q (Stone, IAEA, INDC(NDS)-0833, 2021). A site's number counts its element's sites in the structure's order.", "Spin–orbit coupling is left out, which can move the gradients at and beside In. In our tests it moved some heavy elements' by next to nothing, and Bi's in Bi₂Se₃ by over half."], "caution": "Some of these results are doubtful; see the notes after them.", "structure": {"cell": {"a": 4.572, "b": 8.117, "c": 11.194}, "sites": [["Ba", "2a", 0, 0, 0], ["Ag", "4j", 0.5, 0, 0.251], ["In", "2d", 0.5, 0, 0.5], ["In", "8l", 0, 0.1902, 0.3541]], "relaxed_in": "r²SCAN", "starting_structure": "a calculated one from the Alexandria database"}, "values": {"sites": {"Ba": {"Vzz_1e21_V_per_m2": 3.48, "asymmetry": 0.42, "isotope": "137Ba", "quadrupole_coupling_size_MHz": 19.8, "highest_NQR_line_MHz": 10.2}, "Ag": {"Vzz_1e21_V_per_m2": 2.32, "asymmetry": 0.72}, "In1": {"Vzz_1e21_V_per_m2": -6.83, "asymmetry": 0.68, "Vzz_axis": "along c (towards a neighbouring Ag)", "isotope": "115In", "quadrupole_coupling_size_MHz": 127, "highest_NQR_line_MHz": 20.4}, "In2": {"Vzz_1e21_V_per_m2": -9.28, "asymmetry": 0.05, "Vzz_axis": "along b (towards a neighbouring In)", "isotope": "115In", "quadrupole_coupling_size_MHz": 173, "highest_NQR_line_MHz": 28.9}}}, "ground_state": {"method": "r²SCAN", "program": "dft", "energy_above_hull_meV_per_atom": 30, "magnetic_order": "none"}, "notes_on_the_results": {"notes": ["By Löwdin's projections, In1's p orbital along the axis of Vzz holds 0.79 electrons, and the two across it 0.66 each on average; In2's p orbital along the axis of Vzz holds 0.79 electrons, and the two across it 0.66 each on average. These counts move charge from anions to cations, so they compare only between sites with like neighbours, and to about 0.03 electron. In our tests an imbalance of under 0.2 electron followed the gradient poorly.", "At Ba and Ag, a coarser mesh of k-points may change the gradient by up to a quarter, or by 0.04 × 10²¹ V/m² where it is small."]}, "run_times": {"this_property": ["r²SCAN single point with electric field gradients, 2 runs (8 atoms): 13 s (864 k-points) and 23 s (2,160 k-points) on 16 vCPUs (AMD EPYC).", "r²SCAN single point (8 atoms, 540 k-points): 43 s on 4 vCPUs (AMD EPYC).", "Together these used 12 vCPU-minutes."]}}